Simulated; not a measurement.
{"formula": "Fe10GaAl5", "space_group": "I422", "property": "orbital make-up of the electronic states", "method": {"name": "r²SCAN, with Löwdin's projections of the states", "program": "our DFT code", "known_error": "In our tests on 61 crystals, our DFT code and VASP agreed within 0.05 eV on a centre and 1 point on a share nine times in ten, but another choice of orbitals often changes a share by 10 to 60% of itself, and typically moves a centre by 0.1 eV, or by 0.3 for an early metal's d and 0.7 for a metal's p."}, "notes": ["Our DFT code projects the states on free atoms' orbitals, made orthogonal by Löwdin's method, and our own script averages over energy, so counts and shares are approximate.", "A shell's centre is the mean energy of the middle 80% of its filled states, over all its element's atoms, and its marks are the means around their 10% and 90% points. Its count includes its share of the bonds, so a formally empty shell has one too.", "Energies are from the Fermi level, and states are counted down to −12 eV, or −17 for Ga 4s, Ga 4p and Al 3p. A shell may have gaps between its marks, so its centre is a mean and needn't be a level. Weight in a distant band can pull a mark far out, and the centre too.", "Densities of states are of both spins, and are converged to about 5%, except beside narrow peaks and in dips. Those at the Fermi level are averaged over about 0.1 eV, so beside a steep edge they take in its tail.", "The rest of the states lies in shells that aren't named, such as most elements' outer s, or in no orbital, as between the atoms. Most metals' empty p shells aren't projected on, so their neighbours' counts and shares take in part of that weight.", "The remaining notes are on the crystal's structure and ground state.", "r²SCAN puts the magnetic metals Cr, Fe and Co too low in energy beside many of their compounds, so one that has been made can seem unstable, most of all where that element is among its competing phases.", "r²SCAN can give a metal moments that are too large, or that the real one lacks, and can choose the wrong order."], "caution": "The crystal's structure or ground state is in some doubt; see the notes after the results.", "structure": {"cell": {"a": 9.306, "c": 4.665}, "sites": [["Fe", "4c", 0, 0.5, 0], ["Fe", "16k", 0.0706, 0.236, 0.2481], ["Ga", "2a", 0, 0, 0], ["Al", "2b", 0, 0, 0.5], ["Al", "8j", 0.1722, 0.6722, 0.25]], "relaxed_in": "r²SCAN", "starting_structure": "a calculated one from the Alexandria database"}, "values": {"filled_shells": {"Fe 3d": {"electrons_per_atom": 6.8, "centre_eV": -2.66, "lower_mark_eV": -4.5, "upper_mark_eV": -0.8}, "Ga 4s": {"electrons_per_atom": 1.1, "centre_eV": -7.81, "lower_mark_eV": -10.4, "upper_mark_eV": -3.0}, "Ga 4p": {"electrons_per_atom": 2.8, "centre_eV": -3.99, "lower_mark_eV": -7.8, "upper_mark_eV": -1.0}, "Al 3p": {"electrons_per_atom": 2.6, "centre_eV": -3.73, "lower_mark_eV": -7.4, "upper_mark_eV": -1.0}}, "states_at_the_fermi_level_per_eV_per_atom": 0.45, "mean_states_per_eV_per_atom_in_ranges_from_the_fermi_level": {"−1.5 to 0 eV": 0.77, "−0.3 to 0 eV": 0.6, "0 to 0.3 eV": 0.4, "0 to 1.5 eV": 0.68}, "shares_at_the_fermi_level_percent": {"Fe 3d": 74, "Al 3p": 15, "Ga 4p": 2, "the rest": 8}, "states_at_the_fermi_level_per_eV_per_atom_of_its_element": {"Fe 3d": 0.53, "Ga 4s": 0.023, "Ga 4p": 0.17, "Al 3p": 0.21}}, "ground_state": {"method": "r²SCAN", "program": "our DFT code", "energy_above_hull_meV_per_atom": 133, "magnetic_order": "ferromagnetic", "kind_of_order_is_decided_in_this_method": false}, "notes_on_the_results": {"notes": ["Within 1.5 eV of the Fermi level the density of states, per eV and atom and averaged over about 0.1 eV, is highest (1.24) at the lower end of that range. Within 1.5 eV of the Fermi level it is lowest (0.39) at +0.10 eV.", "The remaining notes are on the crystal's structure and ground state.", "The magnetic order is undecided, since the lowest states are too close to rank with confidence."]}, "run_times": {"this_property": ["Our DFT code, r²SCAN single point with density of states (16 atoms, 9×9×9 k-mesh, 16×16×16 k-mesh for the density of states, spin-polarised): 3.5 min on 16 vCPUs (AMD EPYC)."]}}